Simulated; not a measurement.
{"formula": "WMnP", "space_group": "Pnma", "property": "magnetic ground state among collinear orders", "method": {"name": "r²SCAN", "program": "dft", "known_error": "On metals of V to Ni other than oxides and halides in our tests, it told rightly whether a magnet has a net moment or is an antiferromagnet in 82 of 96, made strong magnets' net moments 14% too large on average, and gave moments to 13 of 22 that have no magnetic order. Its competing phases and elements may have used any of our builds. Put on one zero, their energies agreed within 0.13 meV per atom in nine of ten, but about one magnetic run in fifty ended in another state."}, "notes": ["The moments are spins alone, and a site's is that within a sphere whose radius is about 0.4 of its atom's shortest bond.", "The values with spin–orbit coupling rest on a further run, with no atom moved and the spins started along c. All the others leave it out.", "Plain r²SCAN's moments in the antiferromagnetic metals that we tested were about right where the measured ones are large, but 1 to 2 μB too high where those are about 2 μB or less. Plain r²SCAN also gives moments, small or large, to many metals that have no magnetic order."], "caution": "Some of these results are doubtful; see the notes after them.", "structure": {"cell": {"a": 5.793, "b": 3.733, "c": 6.98}, "sites": [["W", "4c", 0.0408, 0.25, 0.1681], ["Mn", "4c", 0.1382, 0.25, 0.5543], ["P", "4c", 0.2534, 0.25, 0.865]], "relaxed_in": "r²SCAN", "starting_structure": "a calculated one from the Alexandria database"}, "values": {"magnetic_order": "antiferromagnetic", "kind_of_order_is_decided_in_this_method": true, "net_moment_μB_per_formula_unit": 0.0, "site_moments_μB": {"W": [0.27, -0.27], "Mn": [2.1, -2.1]}, "with_spin_orbit": {"sizes_of_spin_moments_μB": {"W": 0.26, "Mn": 2.1}}, "without_it_on_the_same_k_points": {"sizes_of_spin_moments_μB": {"W": 0.27, "Mn": 2.1}}, "list_of_orders": [{"order": "the ground state's order (spins opposed in none of the Mn–Mn pairs at 2.56 Å, all at 3.96 Å and none at 6.89 Å)", "energy_meV_per_magnetic_atom": -62}, {"order": "parallel spins", "energy_meV_per_magnetic_atom": 0}, {"order": "spins opposed in none of the Mn–Mn pairs at 2.56 Å, half at 3.96 Å and all at 6.89 Å", "energy_meV_per_magnetic_atom": 8.6}, {"order": "spins opposed in half of the Mn–Mn pairs at 2.56 Å, half at 3.96 Å and none at 6.89 Å", "energy_meV_per_magnetic_atom": 13.3}, {"order": "spins opposed in all of the Mn–Mn pairs at 2.56 Å, all at 3.96 Å and none at 6.89 Å", "energy_meV_per_magnetic_atom": 42}]}, "ground_state": {"method": "r²SCAN", "program": "dft", "energy_above_hull_meV_per_atom": 107}, "notes_on_the_results": {"notes": ["By their coarse meshes of k-points, the list's energies can be several meV off.", "Spins are parallel out to 3.73 Å, and opposed in all of the Mn–Mn pairs at 3.98 Å and in all at 4.16 Å. The spins form (100) layers 1.3 to 1.6 Å apart, two up and two down.", "This is the lowest state found from 19 collinear starts. The list's distances and energies, per Mn, are from rougher runs with fewer k-points, on the structure relaxed from parallel spins. With the two compared states relaxed and with the full k-points, this state lies 74 meV per Mn below parallel spins. The list leaves out further states, from +13.7 up."]}}